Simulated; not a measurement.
{"formula": "Ag2BeSiSe4", "space_group": "I-4", "property": "point defect", "of": {"defect": "Al on Be's site"}, "method": {"name": "r²SCAN supercell at one k-point, searched from several starting structures in PBEsol, corrected for its size, and set against HSE06's band edges", "program": "VASP 6.6.1, with our DFT code for the band edges and the permittivity, and pydefect 0.10.1 for the correction", "known_error": "Twenty donors' levels were 0.15 eV from measured ones on average, but the seven deeper than 0.1 eV were 0.4 off and the worst 1.4; formation energies were 0.5 eV off for Schottky and Frenkel pairs, nearly all in halides, and a like calculation of neutral oxygen vacancies was 0.8 eV off."}, "notes": ["Charges from +1 to −1 were calculated, in a supercell of 48 atoms whose images lie 10.7 Å apart. There, at one mean-value k-point, away from Γ, VASP relaxed ten defect structures with PBEsol, and then, with r²SCAN, the best at each charge that the defect held. A relaxation stops, often at its first step in the second functional, once it is predicted to gain under 4 meV more in the first or 8 meV in the second, and that gain is counted. One that runs out of steps may have up to 50 meV left. The size correction (after Kumagai and Oba) uses a static permittivity of 8.9 to 9.6 by axis.", "The remaining notes are on the crystal's structure and ground state.", "r²SCAN puts Cu's and Ag's filled d levels too high, so such a compound's gap is typically 0.6 to 1.1 eV too narrow, and can close."], "caution": "Some of these results are doubtful; see the notes after them.", "values": {"host_band_gap_eV": 2.44, "stable_charges": [1, 0], "transition_levels": [{"charges": "+1/0", "above_valence_band_eV": 2.41, "below_conduction_band_eV": 0.03, "kind": "shallow donor"}], "formation_energy_with_fermi_level_at_valence_band_top_eV": {"+1": -0.65, "0": 1.76, "-1": 4.24}, "formation_energy_with_fermi_level_in_mid_gap_eV": 0.57, "growth_for_these_energies": {"favours_the_defect": "most", "chemical_potentials_from_elements_at_0_K_eV": {"Al": -1.88, "Be": -1.34}, "in_equilibrium_with": ["the phases into which the crystal would decompose, in its place", "elemental Ag", "solid BeSe from the Materials Project", "solid Ag₈SiSe₆ from Alexandria", "solid SiSe₂ (structure by analogy)", "solid AgAlSe₂ from the Materials Project"]}}, "structure": {"cell": {"a": 5.907, "c": 10.243}, "sites": [["Ag", "2a", 0, 0, 0], ["Ag", "2c", 0, 0.5, 0.25], ["Be", "2b", 0, 0, 0.5], ["Si", "2d", 0, 0.5, 0.75], ["Se", "8g", 0.1946, 0.2484, 0.6219]], "relaxed_in": "r²SCAN", "starting_structure": "a calculated one from the Alexandria database"}, "ground_state": {"method": "r²SCAN", "program": "our DFT code", "energy_above_hull_meV_per_atom": 17, "magnetic_order": "none"}, "notes_on_the_results": {"notes": ["Aligned by the mean electrostatic potential, HSE06's valence-band top lies 0.39 eV below r²SCAN's, and its conduction-band bottom 0.17 eV above r²SCAN's, whose gap is 1.87 eV with the supercell's settings. Unless it is said below, a deep level stays put while those edges move, so its depth changes by that edge's shift.", "The level (+1/0) is shallow: no deeper state of its electron was found by a search that began in PBEsol, and a hydrogen-like model with a calculated band mass of 0.18 free-electron masses binds it by roughly 0.029 eV. No negative state was found to be stable in the gap (though −1 misses by only 0.04 eV).", "At a charge of +1, it has 4 Se at 2.38 Å, where Be had 4 Se at 2.24 Å.", "At a charge of −1 it or the atoms near it can rearrange, but the best such structure that was found misses being stable by 0.04 eV where it comes nearest: it has 3 Se at 2.46 Å and 2 Ag at 2.50 to 2.72 Å, where Be had 4 Se at 2.24 Å (of which 1 Se is now 3.18 Å away), and lies 1.2 Å off the site, and one Ag atom has moved 0.9 Å off its site.", "These energies put the crystal 17 meV per atom above its competing phases of other formulas, which is within the functional's error, so it is taken as level with them, which narrows the chemical potentials' range or fixes them.", "At a charge of −1 at least one starting structure didn't settle, or rearranged the whole cell, and is left out.", "With the Fermi level less than 0.65 eV above the valence-band top its energy is below zero, so it would form until it had pushed the Fermi level back.", "Only the nearest neighbours are listed, so longer bonds may be left out. HSE06 often makes so wide a gap too narrow, by a few tenths of an eV or, in the widest, by over 2 eV, so levels may lie further from one edge or both than is given, and one just inside the true gap may be missed. The edges' error also passes into the formation energies of charged states, and of those with a shallow or localised carrier."]}, "run_times": {"this_property": ["Our DFT code, r²SCAN single point (8 atoms, 4×4×4 k-mesh): 11 s on 4 vCPUs (AMD EPYC).", "Our DFT code, HSE06 single point with band energies (8 atoms, 4×4×4 k-mesh, bands at 2 k-points): 35 s on 16 vCPUs (AMD EPYC).", "Our DFT code, r²SCAN single point with band energies (8 atoms, 5×5×5 k-mesh, bands at 4 k-points): 9 s on 4 vCPUs (AMD EPYC).", "Our DFT code, r²SCAN DFPT Γ-point phonons, permittivity and Born charges with their ground state (8 atoms, 5×5×5 k-mesh, further k-points of its own for the field's response): 58 s on 16 vCPUs (AMD EPYC).", "pydefect, finite-size charge corrections, 12 runs: 2 to 3 s each on 4 vCPUs (AMD EPYC), summing to 26 s.", "Its runs, timed or not, include those on the perfect crystal, and any on an element, but not those behind its hull of competing phases."]}}